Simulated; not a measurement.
{"formula": "In2Mo3O12", "space_group": "Pbcn", "property": "surface energy and band edges", "of": {"face": "(0 1 0)", "termination": "4 O, with Mo at 1.02 Å and 2 Mo at 1.75 Å beneath it as cut"}, "method": {"name": "r²SCAN on a slab, with HSE06 for the band edges that are marked so", "program": "dft", "known_error": "In our tests on ten faces, ionisation energies were on average 0.4 eV off in HSE06 and 0.8 in r²SCAN, and up to 1.1 and 1.7 too low (MgO), and seven faces' affinities 0.3 and 0.4 eV off on average, and up to 0.9 and 1.2; the surface energy is untested."}, "notes": ["The band edges are the crystal's own, and leave out the face's states in the gap.", "The cut isn't flat, but goes round some atoms.", "The cut breaks 6.1 In–O (2.13 to 2.14 Å) bonds per nm², for the two new faces together.", "The slab is bare and stoichiometric. A learned potential (PET-OMat) chose its cut and starting positions, from which r²SCAN relaxed it, with its middle held. A reconstruction may have been missed.", "The remaining notes are on the crystal's structure and ground state.", "In a wide-gap oxide of Ti, V, Nb, Ta, Mo or W, the gap in r²SCAN is typically 0 to 15% below the measured edge of absorption, by our tests."], "structure": {"cell": {"a": 13.344, "b": 9.674, "c": 9.767}, "sites": [["In", "8d", 0.1193, 0.2492, 0.0373], ["Mo", "4c", 0, 0.9751, 0.25], ["Mo", "8d", 0.1456, 0.3998, 0.3789], ["O", "8d", 0.028, 0.3271, 0.4162], ["O", "8d", 0.0564, 0.1285, 0.8763], ["O", "8d", 0.0926, 0.0811, 0.1754], ["O", "8d", 0.141, 0.4198, 0.9033], ["O", "8d", 0.1755, 0.3666, 0.206], ["O", "8d", 0.2363, 0.3264, 0.4879]], "relaxed_in": "r²SCAN", "starting_structure": "a calculated one from the Materials Cloud three-dimensional crystals database, as copied in the data set Massive Atomic Diversity", "slab": {"atoms": 204, "thickness_A": 29.0, "surface_cell": {"a": 9.77, "b": 13.34, "gamma": 90.0}}}, "values": {"surface_energy_J_per_m2": 0.61, "ionisation_energy_eV": 10.05, "electron_affinity_eV": 5.61, "ionisation_energy_hse06_eV": 10.87, "electron_affinity_hse06_eV": 5.37, "gap_at_face_eV": 2.28, "filled_surface_states_above_valence_top_eV": 2.16, "tensile_surface_stress_averaged_over_directions_N_per_m": 0.3, "outer_atoms_move_out_from_slab_middle_A": {"O": {"least": -0.11, "greatest": 0.05}}}, "ground_state": {"method": "r²SCAN", "program": "dft", "energy_above_hull_meV_per_atom": 0, "magnetic_order": "none"}, "run_times": {"this_property": ["The learned potential PET-OMat, first guess at the structure, which DFT may not use (68 atoms): 19 s on 4 vCPUs (Intel Xeon).", "The learned potential PET-OMat, screening and relaxations of candidate slabs, 6 runs: from 8 s (at most 128 atoms) to 21 min (at most 200 atoms, 8 faces) on 16 vCPUs, summing to 40 min.", "r²SCAN relaxation in a fixed cell, 5 runs (4 k-points, cell with vacuum): from 41 s (68 atoms, 6 steps) to 5.1 min (136 atoms, 12 steps) on 16 vCPUs (AMD EPYC), summing to 17 min.", "r²SCAN single point, 10 runs: from 20 s (68 atoms, 18 k-points) to 3.5 min (204 atoms, 6 k-points, cell with vacuum) on 16 vCPUs (AMD EPYC), summing to 13 min.", "r²SCAN single point with band energies, 3 runs: from 20 s (68 atoms, 8 k-points, bands at 1 k-point) to 5.5 min (204 atoms, 6 k-points, bands at 14 k-points, cell with vacuum) on 16 vCPUs (AMD EPYC), summing to 9.3 min.", "r²SCAN single point with band energies (68 atoms, 4 k-points, bands at 1 k-point): 34 s on 4 vCPUs (AMD EPYC).", "HSE06 single point with band energies (68 atoms, 4 k-points, bands at 1 k-point): 49 s on 32 vCPUs (AMD EPYC).", "HSE06 single point (68 atoms, 4 k-points, cell with vacuum): 47 min on 16 vCPUs (AMD EPYC).", "HSE06 single point (136 atoms, 2 k-points, cell with vacuum): 2.0 h on 32 vCPUs (Intel Xeon).", "Together these used 99 vCPU-hours.", "These runs were for 3 cuts of its faces together."]}}